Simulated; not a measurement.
{"formula": "ScFe2Pd9", "space_group": "P4/mmm", "property": "plasma frequency and Fermi velocity", "method": {"name": "r²SCAN", "program": "The DFT code and BoltzTraP2 26.3.1", "known_error": "In our tests on 28 metals, its plasma frequencies missed the measured ones by 13% in the median and were mostly too high, most of all in the magnets Fe and FeSn, at 1.7 and 2.6 times the measured."}, "notes": ["BoltzTraP2 interpolated the bands from 760 irreducible k-points. The sums over the Fermi surface are at 300 K, without spin–orbit coupling. The plasma frequency is Drude's, unscreened. All electrons are taken to have one mean free path λ, which isn't calculated. Correlations that make electrons heavier are left out.", "These are the figures of the magnetic order that is given, and can change much with that order.", "The remaining notes are on the crystal's structure and ground state.", "r²SCAN puts the magnetic metals Cr, Fe and Co too low in energy beside many of their compounds, so one that has been made can seem unstable, most of all where that element is among its competing phases.", "r²SCAN can give a metal moments that are too large, or that the real one lacks, and can choose the wrong order."], "values": {"plasma_frequency_eV": 3.82, "rms_fermi_velocity_1e5_m_per_s": 4.04, "resistivity_times_mean_free_path_1e-16_ohm_m2": 16.8, "lowest_plasma_frequency_eV": 3.44, "highest_plasma_frequency_eV": 3.99, "resistivity_times_mean_free_path_along_best_axis_1e-16_ohm_m2": 15.4, "resistivity_times_mean_free_path_along_worst_axis_1e-16_ohm_m2": 20.6, "spin_polarisation_of_current_percent": 35}, "structure": {"cell": {"a": 3.9, "c": 11.694}, "sites": [["Sc", "1a", 0, 0, 0], ["Fe", "2g", 0, 0, 0.3365], ["Pd", "1c", 0.5, 0.5, 0], ["Pd", "2e", 0, 0.5, 0.5], ["Pd", "2h", 0.5, 0.5, 0.3369], ["Pd", "4i", 0, 0.5, 0.1747]], "relaxed_in": "r²SCAN", "starting_structure": "a calculated one from the Alexandria database"}, "ground_state": {"method": "r²SCAN", "program": "dft", "energy_above_hull_meV_per_atom": 11, "magnetic_order": "ferromagnetic"}, "notes_on_the_results": {"notes": ["The plasma frequency is 3.99 eV in the ab plane and 3.44 along c, with a root mean square of 3.82.", "The resistivity times λ is 15.4 × 10⁻¹⁶ Ω m² in the ab plane and 20.6 along c, with a harmonic mean of 16.8.", "The mean plasma frequency is 3.14 eV for the majority spin and 2.17 eV for the minority spin, which add in squares. In these sums the two spins have 0.18 and 0.33 states per eV and atom, with root-mean-square velocities of 5.60 and 2.86 × 10⁵ m/s. With one relaxation time, the current's spin polarisation is 35%, in favour of the majority spin."]}, "run_times": {"this_property": ["r²SCAN single point with band energies, 9 runs (12 atoms, 648 k-points, spin-polarised): from 21 s (bands at 254 k-points) to 69 s (bands at 320 k-points) on 16 vCPUs (AMD EPYC), summing to 6.3 min.", "BoltzTraP2, band interpolation and Boltzmann transport, 4 runs (12 atoms, 20 bands): from 12 s (56 irreducible k-points) to 28 s (760 irreducible k-points) on 4 vCPUs (AMD EPYC), summing to 80 s.", "Together these used 1.8 vCPU-hours."]}}